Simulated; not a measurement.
{"formula": "CsRb2Cl3", "space_group": "Immm", "property": "spin–orbit splittings at the band edges", "method": {"name": "r²SCAN with spin–orbit coupling", "program": "dft", "known_error": "In our tests on 11 semiconductors with no atom heavier than tellurium, r²SCAN's split-off energies were typically 5% under the measured ones (in Carrier and Wei, arXiv:cond-mat/0403409), while its gaps are usually too narrow, and its spin splittings have had only one test against measurement (Sakano et al., arXiv:1205.3005)."}, "notes": ["The bands, and so the gap, were made self-consistent with spin–orbit coupling, with no atom moved.", "The crystal has an inversion, which with time reversal keeps every level twofold, so no band's spins are split.", "Coordinates of k are in the reciprocal axes of the conventional cell.", "The remaining notes are on the crystal's structure and ground state.", "The gap of a halide in r²SCAN+rVV10 is typically 25 to 35% too narrow, by our tests."], "values": {"r²SCAN_gap_without_the_coupling_eV": 5.55, "r²SCAN_gap_with_the_coupling_eV": 5.52, "valence_top_at": "zone-boundary point k = (0.5, 0, 0.5)", "conduction_bottom_at": "Γ", "valence_spin_splitting_meV": 0, "valence_spin_splitting_coefficient_α_eV_Å": 0, "conduction_spin_splitting_meV": 0, "conduction_spin_splitting_coefficient_α_eV_Å": 0}, "structure": {"cell": {"a": 4.7, "b": 6.697, "c": 14.202}, "sites": [["Cs", "2a", 0, 0, 0], ["Rb", "4i", 0, 0, 0.3348], ["Cl", "2d", 0.5, 0, 0.5], ["Cl", "4j", 0.5, 0, 0.1765]], "relaxed_in": "r²SCAN+rVV10", "starting_structure": "a calculated one from the Alexandria database"}, "ground_state": {"method": "r²SCAN+rVV10", "program": "dft", "energy_above_hull_meV_per_atom": 23, "magnetic_order": "none"}, "notes_on_the_results": {"notes": ["Without the coupling, neither edge is a threefold level that lies clear of the other bands, so no split-off energy is given."]}, "run_times": {"this_property": ["r²SCAN single point, 2 runs (6 atoms): 9 s (200 k-points) and 18 s (48 k-points) on 4 vCPUs (Intel Xeon).", "r²SCAN single point with band energies, 2 runs (6 atoms, 48 k-points): 6 s (bands at 9 k-points) and 11 s (bands at 63 k-points) on 4 vCPUs (Intel Xeon).", "r²SCAN+SOC single point with band energies (6 atoms, 48 k-points, with a search for the band edges over many further k-points): 8 s on 16 vCPUs (AMD EPYC).", "Together these used 5.1 vCPU-minutes."]}}